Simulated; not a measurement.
{"formula": "Zr5Fe4Zn", "space_group": "P4/mmm", "property": "magnetic ordering temperature, exchange couplings and magnons", "method": {"name": "r²SCAN linear response, with a classical Monte Carlo", "program": "The DFT code and UppASD 6.0.2"}, "notes": ["The spins are turned slightly, with all the electrons free to relax, and the energy is mapped on E = −Σ J e·e over pairs of unit vectors, so a positive J favours parallel spins.", "The Curie–Weiss temperature is much rougher than an ordering temperature, and can have the wrong sign where couplings compete.", "A coupling's neighbours are the number of such pairs that an atom of its first site has, on average.", "An element's sites are numbered as they come in the structure.", "The remaining notes are on the crystal's structure and ground state.", "r²SCAN puts the magnetic metals Cr, Fe and Co too low in energy beside many of their compounds, so one that has been made can seem unstable, most of all where that element is among its competing phases.", "r²SCAN can give a metal moments that are too large, or that the real one lacks, and can choose the wrong order."], "caution": "Some of these results are doubtful; see the notes after them.", "values": {"neel_temperature_K": 544, "mean_field_temperature_K": 721, "curie_weiss_temperature_K": 529, "model_keeps_the_order": true, "magnon_bandwidth_meV": 395, "fastest_magnon_speed_km_per_s": 38, "slowest_magnon_speed_km_per_s": 17, "mean_spins_by_hirshfeld_partitioning_μB": {"Fe1": 1.43, "Fe2": 1.49}, "chief_couplings": [{"pair": "Fe1–Fe1", "distance_Å": 3.15, "neighbours": 1, "spins": "opposed", "J_meV": 14.5}, {"pair": "Fe1–Fe1", "distance_Å": 3.23, "neighbours": 4, "spins": "parallel", "J_meV": 28.2}, {"pair": "Fe1–Fe1", "distance_Å": 6.46, "neighbours": 4, "spins": "parallel", "J_meV": 10.8}, {"pair": "Fe1–Fe2", "distance_Å": 3.17, "neighbours": 1, "spins": "opposed", "J_meV": 18.5}, {"pair": "Fe1–Fe2", "distance_Å": 5.56, "neighbours": 4, "spins": "opposed", "J_meV": -5.5}, {"pair": "Fe2–Fe2", "distance_Å": 3.23, "neighbours": 4, "spins": "parallel", "J_meV": 33.1}, {"pair": "Fe2–Fe2", "distance_Å": 6.46, "neighbours": 4, "spins": "parallel", "J_meV": 7.8}, {"pair": "Fe2–Fe2", "distance_Å": 7.98, "neighbours": 4, "spins": "opposed", "J_meV": 0.7}]}, "structure": {"cell": {"a": 3.229, "c": 16.031}, "sites": [["Zr", "1a", 0, 0, 0], ["Zr", "2g", 0, 0, 0.1953], ["Zr", "2g", 0, 0, 0.3901], ["Fe", "2h", 0.5, 0.5, 0.0981], ["Fe", "2h", 0.5, 0.5, 0.296], ["Zn", "1d", 0.5, 0.5, 0.5]], "relaxed_in": "r²SCAN", "starting_structure": "a calculated one from the Alexandria database"}, "ground_state": {"method": "r²SCAN", "program": "dft", "energy_above_hull_meV_per_atom": 95, "magnetic_order": "antiferromagnetic"}, "notes_on_the_results": {"notes": ["With all its spins parallel, the crystal lies 12 meV per spin above this order in r²SCAN, which is far less than in the model. So its spins don't follow the model, and none of these values can be relied on.", "In this calculation it is a metal. The moment on Zr3 (0.41 μB) counts as induced, and not as a spin. Induced moments are by Hirshfeld's partitioning. The spins of Fe1 and Fe2 are given the atoms' own moments, by Hirshfeld's partitioning, since the DFT code's figure for the moment that turns with each is much smaller, or of the other sign. The magnons depend on that choice, and are rough.", "All of one atom's couplings add up to: Fe1 +184, Fe2 +188 meV. In such a sum each counts as positive where it favours this order. The model fades them out between 12 and 24 Å, and each sum is of the faded ones, though the chief couplings are given whole. Couplings that aren't listed change these sums markedly. In the model, parallel spins lie 25 meV per spin above this order, with the structure held.", "In the model this order is stable against every small turn, so no spiral, canting or other order lies lower.", "The magnons are from linear spin-wave theory without anisotropy. The higher magnons would be broadened by the electrons' spin flips.", "The response is on a k-mesh of 675 points, with a smearing of 0.1 eV.", "A metal's distant couplings converge slowly. In our test on 142 metals of up to 16 atoms, by the force theorem, a k-mesh 1.5 times as fine, with the couplings faded out by 36 Å, changed the mean-field temperature by a median 1%. It changed those stiffnesses and magnon speeds that we would give as values by a median 3%, and one in ten by over 14%, and it reversed the order's stability against small turns in 9 of the metals."]}, "run_times": {"this_property": ["r²SCAN single point (10 atoms, 98 k-points, spin-polarised, light settings): 17 s on 4 vCPUs (AMD EPYC).", "r²SCAN single point with exchange couplings (10 atoms, 675 k-points, spin-polarised): 16 min on 16 vCPUs (Intel Xeon).", "UppASD, classical Heisenberg Monte Carlo temperature scan with the model's ground state and spin waves (4 spins and 2,798 couplings per cell, supercells of some thousands of spins): 9.3 min on 4 vCPUs (AMD EPYC).", "Together these used 5.0 vCPU-hours."]}}